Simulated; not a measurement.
{"formula": "Ra2Ca2Bi2S", "space_group": "I4/mmm", "property": "electric field gradients and quadrupole couplings", "method": {"name": "r²SCAN+rVV10", "program": "dft", "known_error": "In our tests on 74 crystals, 83 quadrupole couplings of various elements lay typically 10% from the measured ones, and within 25% four times in five, though small ones can be far off."}, "notes": ["The gradients are for atoms at rest. Vzz is the tensor's principal value of largest size. A coupling is the size of eQVzz/h, for the isotope's tabulated quadrupole moment Q (Stone, IAEA, INDC(NDS)-0833, 2021, and for Bi arXiv:2503.19488). The gradients are calculated with harder PAW data than usual, which can change the gradients at elements other than Bi by about a tenth.", "Spin–orbit coupling is left out, which can move the gradients at and beside Bi. In our tests it moved some heavy elements' by next to nothing, and Bi's in Bi₂Se₃ by over half.", "The remaining notes are on the crystal's structure and ground state.", "Nearly all the compounds of Ra from which the hull is built are copies of like elements' compounds, so a missing competing phase is likelier than usual.", "The ground state's two gaps alone don't show whether spin–orbit coupling has inverted the bands.", "Without spin–orbit coupling, the gap in r²SCAN+rVV10 of a compound of Pb, Bi or Po can be far wider than the real one, as it is in PbTe and Bi₂Te₃.", "With spin–orbit coupling a gap in r²SCAN+rVV10 is usually too narrow, unless the bands are inverted, so it needn't be nearer the real one than the gap without."], "structure": {"cell": {"a": 5.306, "c": 18.61}, "sites": [["Ra", "4e", 0, 0, 0.1733], ["Ca", "4c", 0, 0.5, 0], ["Bi", "4e", 0, 0, 0.3762], ["S", "2a", 0, 0, 0]], "relaxed_in": "r²SCAN+rVV10", "starting_structure": "a guess, made by putting other elements into another crystal's structure, with its cell estimated from like compounds, by learned potentials and a fit to DFT's volumes"}, "values": {"sites": {"Ra": {"Vzz_1e21_V_per_m2": -13.2, "asymmetry": 0.0}, "Ca": {"Vzz_1e21_V_per_m2": -4.76, "asymmetry": 0.14, "isotope": "43Ca", "quadrupole_coupling_size_MHz": 4.7, "highest_NQR_line_MHz": 1.0}, "Bi": {"Vzz_1e21_V_per_m2": -2.62, "asymmetry": 0.0, "Vzz_axis": "along c (towards a neighbouring Ra)", "isotope": "209Bi", "quadrupole_coupling_size_MHz": 26.7, "highest_NQR_line_MHz": 4.46}, "S": {"Vzz_1e21_V_per_m2": 1.16, "asymmetry": 0.0, "isotope": "33S", "quadrupole_coupling_size_MHz": 1.95, "highest_NQR_line_MHz": 0.975}}}, "ground_state": {"method": "r²SCAN+rVV10", "program": "dft", "energy_above_hull_meV_per_atom": 0, "magnetic_order": "none"}, "notes_on_the_results": {"notes": ["By Löwdin's projections, Bi's p orbital along the axis of Vzz holds 1.37 electrons, and the two across it 1.34 each on average. These counts move charge from anions to cations, so they compare only between sites with like neighbours, and to about 0.03 electron. In our tests an imbalance of under 0.2 electron followed the gradient poorly."]}, "run_times": {"this_property": ["r²SCAN+rVV10 single point with electric field gradients (7 atoms, 147 k-points, 800 eV cutoff): 47 s on 4 vCPUs (Intel Xeon).", "r²SCAN+rVV10 single point (7 atoms, 147 k-points): 35 s on 4 vCPUs (Intel Xeon).", "Together these used 5.5 vCPU-minutes."]}}